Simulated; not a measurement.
{"material": "amorphous Sc₀.₆Sr₀.₄O₀.₇₉N₀.₃₄ on 4H-SiC", "family": "amorphous insulators on GaN and silicon carbide", "design": {"channel": "4H-SiC", "host": "Sc", "guest": "Sr", "share": 0.4, "nitrogen": 0.3}, "what": "one periodic stack of amorphous Sc₀.₆Sr₀.₄O₀.₇₉N₀.₃₄ and 4H-SiC(0001), with two interfaces", "formula": "Sc30Sr20C120H24N20O47Si120", "method": "Quenched from the melt with the learned potential PET-MAD, and partly relaxed in r²SCAN with the channel's inner planes held. The barriers use this stack's line-up, HSE06 edges for the channel, and dielectric-dependent PBE0 edges for the vibrating glass. The channel is two mirrored halves, whose backs are capped with hydrogen and face each other across a gap.", "check_against_measurements": {"summary": "Barriers for holes were compared with 18 photoemission values from three groups, mostly of simple oxides on GaN. A change of insulator within one group's values was 0.63 eV off, against 1.03 eV for predicting no change, but among the metal oxides alone it was hardly better than predicting no change. Barriers for electrons failed the same check (1.6 eV off, no better than no change), and oxynitrides, the interface's own dipole and the other properties are unchecked.", "properties": {"barrier for holes": {"bar": "missed, with an error in a change of 0.63 eV, where 0.5 was allowed and predicting no change gives 1.03", "least_change_taken_as_resolved": "0.65 eV"}}, "failed": {"barrier for electrons": "an error in a change of 1.63 eV, against a bar of 0.50 and 1.60 for predicting no change"}}, "known_limit": "Against 12 measured cases on GaN and SiC, ten of this method's conduction edges were within about 0.8 eV, as often high as low. MgO's was about 3 eV too low, and that of an oxide of Al and Ti 1.5 eV too high. So a change in the barrier for electrons between insulators was no better than predicting none.", "caveats": ["By our own rule, a cell is partly crystallised if its cations' strongest Bragg peak is over half a perfect crystal's. Glassy ones have 0.15 to 0.4 of it, and some lie between.", "The hybrid's gaps of these glasses can miss those of real films by about 2 eV either way. Silica's is 9.9 eV against a measured 8.9 (Afanas'ev and Stesmans, 2000), and MgO's barriers on GaN are 2.3 eV for holes and 0.1 for electrons, against a measured 1.2 and 2.8 (Supardan and colleagues, 2019)."], "quench_ps": 13.8, "partly_crystallised": false, "strongest_bragg_peak_of_the_cations": 0.227, "barriers_ev": {"electrons": -0.072, "holes": 0.524}, "r2scan_gap_at_one_k_point_ev": 1.007, "largest_force_left_ev_angstrom": 0.5, "structure_from_learned_potential": {"lattice_angstrom": [[9.228, 5.328, 0.0], [-9.228, 5.328, 0.0], [0.0, 0.0, 49.645]], "sites_fractional": [["Si", 0.9983, 0.503, 0.5518], ["Si", 0.1659, 0.8366, 0.5517], ["Si", 0.9946, 0.0006, 0.5531], ["Si", 0.1604, 0.3334, 0.5535], ["Si", 0.3282, 0.6684, 0.5518], ["Si", 0.3288, 0.1642, 0.5511], ["Si", 0.4982, 0.5021, 0.5446], ["Si", 0.6598, 0.8328, 0.5537], ["Si", 0.498, 0.0039, 0.5526], ["Si", 0.6623, 0.3393, 0.5528], ["Si", 0.8348, 0.6684, 0.5533], ["Si", 0.8277, 0.1711, 0.5537], ["C", 0.1642, 0.669, 0.5389], ["C", 0.3313, 0.0006, 0.5387], ["C", 0.162, 0.168, 0.54], ["C", 0.3285, 0.5003, 0.5396], ["C", 0.4961, 0.834, 0.5397], ["C", 0.4947, 0.3328, 0.5383], ["C", 0.6678, 0.6693, 0.5397], ["C", 0.8282, 0.0012, 0.5408], ["C", 0.6636, 0.1715, 0.5397], ["C", 0.8316, 0.5023, 0.5396], ["C", 0.9977, 0.8358, 0.5396], ["C", 0.9976, 0.335, 0.5399], ["Si", 0.1663, 0.6675, 0.5012], ["Si", 0.3329, 0.9997, 0.5011], ["Si", 0.165, 0.1665, 0.5017], ["Si", 0.3316, 0.4996, 0.5007], ["Si", 0.4995, 0.8341, 0.5017], ["Si", 0.4993, 0.3324, 0.5003], ["Si", 0.6681, 0.668, 0.5009], ["Si", 0.8323, 0.0005, 0.5022], ["Si", 0.6666, 0.1676, 0.5018], ["Si", 0.8334, 0.5003, 0.5016], ["Si", 0.9997, 0.8338, 0.5016], ["Si", 0.9991, 0.333, 0.5017], ["C", 0.1667, 0.5, 0.4887], ["C", 0.3333, 0.8333, 0.4887], ["C", 0.1667, 1.0, 0.4887], ["C", 0.3333, 0.3333, 0.4887], ["C", 0.5, 0.6667, 0.4887], ["C", 0.5, 0.1667, 0.4887], ["C", 0.6667, 0.5, 0.4887], ["C", 0.8333, 0.8333, 0.4887], ["C", 0.6667, 1.0, 0.4887], ["C", 0.8333, 0.3333, 0.4887], ["C", 0.0, 0.6667, 0.4887], ["C", 0.0, 0.1667, 0.4887], ["Si", 0.1667, 0.5, 0.4506], ["Si", 0.3333, 0.8333, 0.4506], ["Si", 0.1667, 1.0, 0.4506], ["Si", 0.3333, 0.3333, 0.4506], ["Si", 0.5, 0.6667, 0.4506], ["Si", 0.5, 0.1667, 0.4506], ["Si", 0.6667, 0.5, 0.4506], ["Si", 0.8333, 0.8333, 0.4506], ["Si", 0.6667, 1.0, 0.4506], ["Si", 0.8333, 0.3333, 0.4506], ["Si", 0.0, 0.6667, 0.4506], ["Si", 0.0, 0.1667, 0.4506], ["C", 0.1667, 0.6667, 0.4379], ["C", 0.3333, 0.0, 0.4379], ["C", 0.1667, 0.1667, 0.4379], ["C", 0.3333, 0.5, 0.4379], ["C", 0.5, 0.8333, 0.4379], ["C", 0.5, 0.3333, 0.4379], ["C", 0.6667, 0.6667, 0.4379], ["C", 0.8333, 0.0, 0.4379], ["C", 0.6667, 0.1667, 0.4379], ["C", 0.8333, 0.5, 0.4379], ["C", 0.0, 0.8333, 0.4379], ["C", 0.0, 0.3333, 0.4379], ["Si", 0.1667, 0.6667, 0.3998], ["Si", 0.3333, 0.0, 0.3998], ["Si", 0.1667, 0.1667, 0.3998], ["Si", 0.3333, 0.5, 0.3998], ["Si", 0.5, 0.8333, 0.3998], ["Si", 0.5, 0.3333, 0.3998], ["Si", 0.6667, 0.6667, 0.3998], ["Si", 0.8333, 0.0, 0.3998], ["Si", 0.6667, 0.1667, 0.3998], ["Si", 0.8333, 0.5, 0.3998], ["Si", 0.0, 0.8333, 0.3998], ["Si", 0.0, 0.3333, 0.3998], ["C", 1.0, 0.5, 0.3873], ["C", 0.1667, 0.8333, 0.3873], ["C", 0.0, 0.0, 0.3873], ["C", 0.1667, 0.3333, 0.3873], ["C", 0.3333, 0.6667, 0.3873], ["C", 0.3333, 0.1667, 0.3873], ["C", 0.5, 0.5, 0.3873], ["C", 0.6667, 0.8333, 0.3873], ["C", 0.5, 1.0, 0.3873], ["C", 0.6667, 0.3333, 0.3873], ["C", 0.8333, 0.6667, 0.3873], ["C", 0.8333, 0.1667, 0.3873], ["Si", 1.0, 0.5, 0.3491], ["Si", 0.1667, 0.8333, 0.3491], ["Si", 0.0, 0.0, 0.3491], ["Si", 0.1667, 0.3333, 0.3491], ["Si", 0.3333, 0.6667, 0.3491], ["Si", 0.3333, 0.1667, 0.3491], ["Si", 0.5, 0.5, 0.3491], ["Si", 0.6667, 0.8333, 0.3491], ["Si", 0.5, 1.0, 0.3491], ["Si", 0.6667, 0.3333, 0.3491], ["Si", 0.8333, 0.6667, 0.3491], ["Si", 0.8333, 0.1667, 0.3491], ["C", 0.1667, 0.6667, 0.3364], ["C", 0.3333, 0.0, 0.3364], ["C", 0.1667, 0.1667, 0.3364], ["C", 0.3333, 0.5, 0.3364], ["C", 0.5, 0.8333, 0.3364], ["C", 0.5, 0.3333, 0.3364], ["C", 0.6667, 0.6667, 0.3364], ["C", 0.8333, 0.0, 0.3364], ["C", 0.6667, 0.1667, 0.3364], ["C", 0.8333, 0.5, 0.3364], ["C", 0.0, 0.8333, 0.3364], ["C", 0.0, 0.3333, 0.3364], ["H", 0.1667, 0.6667, 0.3149], ["H", 0.3333, 0.0, 0.3149], ["H", 0.1667, 0.1667, 0.3149], ["H", 0.3333, 0.5, 0.3149], ["H", 0.5, 0.8333, 0.3149], ["H", 0.5, 0.3333, 0.3149], ["H", 0.6667, 0.6667, 0.3149], ["H", 0.8333, 0.0, 0.3149], ["H", 0.6667, 0.1667, 0.3149], ["H", 0.8333, 0.5, 0.3149], ["H", 0.0, 0.8333, 0.3149], ["H", 0.0, 0.3333, 0.3149], ["Si", 0.9989, 0.5018, 0.9977], ["Si", 0.1676, 0.8341, 0.9995], ["Si", 0.0051, 0.0029, 0.9995], ["Si", 0.1652, 0.3368, 0.0006], ["Si", 0.3338, 0.6684, 0.999], ["Si", 0.3372, 0.1671, 0.9983], ["Si", 0.4964, 0.4992, 0.9987], ["Si", 0.6698, 0.8401, 0.9978], ["Si", 0.5018, 0.0003, 0.0033], ["Si", 0.6685, 0.3331, 0.0009], ["Si", 0.8293, 0.6672, 0.9984], ["Si", 0.8371, 0.1698, 0.0], ["C", 0.1674, 0.6676, 0.0119], ["C", 0.3333, 0.0011, 0.0126], ["C", 0.1712, 0.1701, 0.0121], ["C", 0.333, 0.5024, 0.0126], ["C", 0.5008, 0.8327, 0.0127], ["C", 0.5007, 0.3338, 0.0122], ["C", 0.6638, 0.6688, 0.0117], ["C", 0.8368, 0.0029, 0.0123], ["C", 0.6694, 0.1671, 0.0132], ["C", 0.8337, 0.5016, 0.0125], ["C", 0.0004, 0.8338, 0.012], ["C", 0.9995, 0.3365, 0.0127], ["Si", 0.1664, 0.6664, 0.0501], ["Si", 0.333, 0.0002, 0.0509], ["Si", 0.1677, 0.1673, 0.0503], ["Si", 0.3335, 0.5008, 0.0505], ["Si", 0.5001, 0.8326, 0.0508], ["Si", 0.4999, 0.3339, 0.0504], ["Si", 0.6662, 0.6671, 0.0499], ["Si", 0.834, 0.0001, 0.0503], ["Si", 0.6674, 0.1668, 0.0512], ["Si", 0.8337, 0.5008, 0.0503], ["Si", 0.9997, 0.833, 0.0502], ["Si", 0.9999, 0.3342, 0.0506], ["C", 0.1667, 0.5, 0.0633], ["C", 0.3333, 0.8333, 0.0633], ["C", 0.1667, 1.0, 0.0633], ["C", 0.3333, 0.3333, 0.0633], ["C", 0.5, 0.6667, 0.0633], ["C", 0.5, 0.1667, 0.0633], ["C", 0.6667, 0.5, 0.0633], ["C", 0.8333, 0.8333, 0.0633], ["C", 0.6667, 1.0, 0.0633], ["C", 0.8333, 0.3333, 0.0633], ["C", 0.0, 0.6667, 0.0633], ["C", 0.0, 0.1667, 0.0633], ["Si", 0.1667, 0.5, 0.1014], ["Si", 0.3333, 0.8333, 0.1014], ["Si", 0.1667, 1.0, 0.1014], ["Si", 0.3333, 0.3333, 0.1014], ["Si", 0.5, 0.6667, 0.1014], ["Si", 0.5, 0.1667, 0.1014], ["Si", 0.6667, 0.5, 0.1014], ["Si", 0.8333, 0.8333, 0.1014], ["Si", 0.6667, 1.0, 0.1014], ["Si", 0.8333, 0.3333, 0.1014], ["Si", 0.0, 0.6667, 0.1014], ["Si", 0.0, 0.1667, 0.1014], ["C", 0.1667, 0.6667, 0.1141], ["C", 0.3333, 0.0, 0.1141], ["C", 0.1667, 0.1667, 0.1141], ["C", 0.3333, 0.5, 0.1141], ["C", 0.5, 0.8333, 0.1141], ["C", 0.5, 0.3333, 0.1141], ["C", 0.6667, 0.6667, 0.1141], ["C", 0.8333, 0.0, 0.1141], ["C", 0.6667, 0.1667, 0.1141], ["C", 0.8333, 0.5, 0.1141], ["C", 0.0, 0.8333, 0.1141], ["C", 0.0, 0.3333, 0.1141], ["Si", 0.1667, 0.6667, 0.1522], ["Si", 0.3333, 0.0, 0.1522], ["Si", 0.1667, 0.1667, 0.1522], ["Si", 0.3333, 0.5, 0.1522], ["Si", 0.5, 0.8333, 0.1522], ["Si", 0.5, 0.3333, 0.1522], ["Si", 0.6667, 0.6667, 0.1522], ["Si", 0.8333, 0.0, 0.1522], ["Si", 0.6667, 0.1667, 0.1522], ["Si", 0.8333, 0.5, 0.1522], ["Si", 0.0, 0.8333, 0.1522], ["Si", 0.0, 0.3333, 0.1522], ["C", 1.0, 0.5, 0.1647], ["C", 0.1667, 0.8333, 0.1647], ["C", 0.0, 0.0, 0.1647], ["C", 0.1667, 0.3333, 0.1647], ["C", 0.3333, 0.6667, 0.1647], ["C", 0.3333, 0.1667, 0.1647], ["C", 0.5, 0.5, 0.1647], ["C", 0.6667, 0.8333, 0.1647], ["C", 0.5, 1.0, 0.1647], ["C", 0.6667, 0.3333, 0.1647], ["C", 0.8333, 0.6667, 0.1647], ["C", 0.8333, 0.1667, 0.1647], ["Si", 1.0, 0.5, 0.2029], ["Si", 0.1667, 0.8333, 0.2029], ["Si", 0.0, 0.0, 0.2029], ["Si", 0.1667, 0.3333, 0.2029], ["Si", 0.3333, 0.6667, 0.2029], ["Si", 0.3333, 0.1667, 0.2029], ["Si", 0.5, 0.5, 0.2029], ["Si", 0.6667, 0.8333, 0.2029], ["Si", 0.5, 1.0, 0.2029], ["Si", 0.6667, 0.3333, 0.2029], ["Si", 0.8333, 0.6667, 0.2029], ["Si", 0.8333, 0.1667, 0.2029], ["C", 0.1667, 0.6667, 0.2156], ["C", 0.3333, 0.0, 0.2156], ["C", 0.1667, 0.1667, 0.2156], ["C", 0.3333, 0.5, 0.2156], ["C", 0.5, 0.8333, 0.2156], ["C", 0.5, 0.3333, 0.2156], ["C", 0.6667, 0.6667, 0.2156], ["C", 0.8333, 0.0, 0.2156], ["C", 0.6667, 0.1667, 0.2156], ["C", 0.8333, 0.5, 0.2156], ["C", 0.0, 0.8333, 0.2156], ["C", 0.0, 0.3333, 0.2156], ["H", 0.1667, 0.6667, 0.2371], ["H", 0.3333, 0.0, 0.2371], ["H", 0.1667, 0.1667, 0.2371], ["H", 0.3333, 0.5, 0.2371], ["H", 0.5, 0.8333, 0.2371], ["H", 0.5, 0.3333, 0.2371], ["H", 0.6667, 0.6667, 0.2371], ["H", 0.8333, 0.0, 0.2371], ["H", 0.6667, 0.1667, 0.2371], ["H", 0.8333, 0.5, 0.2371], ["H", 0.0, 0.8333, 0.2371], ["H", 0.0, 0.3333, 0.2371], ["O", 0.6457, 0.8127, 0.5857], ["Sr", 0.5231, 0.818, 0.7873], ["O", 0.3453, 0.6342, 0.7524], ["O", 0.1633, 0.3466, 0.5868], ["O", 0.6295, 0.6465, 0.8012], ["N", 0.9825, 0.4114, 0.9099], ["Sr", 0.2729, 0.8061, 0.7366], ["Sc", 0.8629, 0.0228, 0.9466], ["N", 0.1409, 0.4555, 0.6997], ["Sc", 0.2113, 0.6247, 0.6713], ["N", 0.1583, 0.7821, 0.6884], ["N", 0.8211, 0.6604, 0.9643], ["Sc", 0.7633, 0.3046, 0.8818], ["O", 0.0331, 0.3108, 0.7697], ["N", 0.9988, 0.5034, 0.9632], ["N", 0.8312, 0.3651, 0.7321], ["O", 0.019, 0.9925, 0.7562], ["Sc", 0.1644, 0.5049, 0.9383], ["O", 0.7977, 0.4735, 0.6834], ["Sc", 0.7401, 0.102, 0.8284], ["Sr", 0.2701, 0.3466, 0.6698], ["O", 0.5001, 0.8611, 0.7006], ["Sr", 0.6598, 0.0801, 0.7313], ["Sc", 0.8123, 0.3133, 0.9388], ["O", 0.645, 0.5323, 0.7493], ["Sc", 0.7771, 0.8322, 0.8282], ["Sr", 0.668, 0.4076, 0.826], ["O", 0.503, 0.1925, 0.7353], ["Sr", 0.045, 0.3694, 0.8231], ["O", 0.9935, 0.7311, 0.907], ["N", 0.0554, 0.8527, 0.638], ["Sc", 0.2414, 0.9707, 0.6673], ["O", 0.6063, 0.5353, 0.6352], ["O", 0.3421, 0.6739, 0.9655], ["O", 0.3128, 0.65, 0.5845], ["O", 0.7861, 0.1577, 0.6874], ["O", 0.1678, 0.7944, 0.8573], ["O", 0.9529, 0.0715, 0.9084], ["O", 0.8263, 0.1833, 0.5862], ["O", 0.3417, 0.1616, 0.9653], ["Sr", 0.9458, 0.9654, 0.7102], ["Sr", 0.7693, 0.7822, 0.6229], ["Sc", 0.7905, 0.6156, 0.8907], ["O", 0.84, 0.1761, 0.9668], ["Sr", 0.7143, 0.9474, 0.887], ["O", 0.2662, 0.6896, 0.9121], ["Sr", 0.1656, 0.0468, 0.7952], ["N", 0.6038, 0.8899, 0.8374], ["Sc", 0.5044, 0.1455, 0.7777], ["O", 0.8831, 0.2125, 0.8609], ["O", 0.2077, 0.1859, 0.6321], ["O", 0.4433, 0.0169, 0.6515], ["O", 0.1573, 0.487, 0.8625], ["O", 0.8457, 0.6746, 0.5861], ["Sc", 0.6682, 0.4042, 0.7231], ["Sc", 0.1617, 0.5105, 0.6107], ["O", 0.7267, 0.9085, 0.7485], ["O", 0.3302, 0.1619, 0.5837], ["Sc", 0.8715, 0.3624, 0.772], ["Sc", 0.0102, 0.6815, 0.6088], ["O", 0.1645, 0.8408, 0.5849], ["Sc", 0.1877, 0.4378, 0.7415], ["O", 0.312, 0.3529, 0.7484], ["Sr", 0.3914, 0.589, 0.8814], ["O", 0.6217, 0.1927, 0.85], ["N", 0.48, 0.4863, 0.9639], ["O", 0.7993, 0.7379, 0.6832], ["N", 0.7168, 0.4271, 0.913], ["Sc", 0.524, 0.6786, 0.9451], ["Sr", 0.8566, 0.7141, 0.7726], ["Sr", 0.6423, 0.1964, 0.6148], ["O", 0.2051, 0.1025, 0.6941], ["Sr", 0.0575, 0.9433, 0.8829], ["N", 0.351, 0.9392, 0.7828], ["N", 0.2488, 0.3874, 0.9132], ["O", 0.8207, 0.7996, 0.8661], ["Sr", 0.4208, 0.3927, 0.6054], ["N", 0.7116, 0.1549, 0.7855], ["O", 0.0128, 0.0138, 0.9668], ["Sc", 0.9118, 0.3718, 0.6958], ["O", 0.0102, 0.5187, 0.5847], ["O", 0.6419, 0.355, 0.5844], ["Sr", 0.9511, 0.1414, 0.6197], ["O", 0.6894, 0.1359, 0.9133], ["N", 0.4472, 0.282, 0.7961], ["Sc", 0.3516, 0.2368, 0.7217], ["N", 0.0494, 0.5703, 0.6415], ["Sc", 0.052, 0.2935, 0.8912], ["Sc", 0.0857, 0.6085, 0.8851], ["Sr", 0.4686, 0.8271, 0.6153], ["O", 0.3088, 0.5636, 0.6409], ["O", 0.607, 0.6898, 0.909], ["Sr", 0.4038, 0.9554, 0.8395], ["O", 0.6696, 0.3207, 0.968], ["Sc", 0.2944, 0.3055, 0.9459], ["N", 0.6698, 0.8602, 0.9635], ["O", 0.1634, 0.3464, 0.9676], ["Sr", 0.4042, 0.94, 0.9421], ["O", 0.7015, 0.9677, 0.6392], ["N", 0.9281, 0.5245, 0.7993], ["Sc", 0.1686, 0.019, 0.6084], ["N", 0.8676, 0.5282, 0.8619], ["O", 0.4978, 0.0068, 0.5849], ["N", 0.9, 0.0481, 0.8123], ["O", 0.9598, 0.8172, 0.815], ["N", 0.4909, 0.4075, 0.6982], ["Sc", 0.9989, 0.672, 0.8311], ["Sc", 0.6562, 0.4769, 0.9477], ["Sc", 0.9987, 0.6845, 0.9466], ["O", 0.9984, 0.003, 0.5865], ["Sc", 0.9688, 0.6877, 0.669], ["O", 0.1754, 0.8384, 0.9664], ["Sc", 0.6518, 0.5312, 0.6722], ["Sc", 0.6049, 0.9966, 0.6706], ["Sr", 0.552, 0.6822, 0.7218], ["Sc", 0.8923, 0.0763, 0.7734], ["Sc", 0.4841, 0.4594, 0.7776]]}, "structure_after_r2scan": {"lattice_angstrom": [[9.228, 5.328, 0.0], [-9.228, 5.328, 0.0], [0.0, 0.0, 49.645]], "sites_fractional": [["Si", 0.0002, 0.5002, 0.552], ["Si", 0.1678, 0.8343, 0.5516], ["Si", 0.9962, 0.998, 0.5533], ["Si", 0.1613, 0.3298, 0.5533], ["Si", 0.3303, 0.6673, 0.5519], ["Si", 0.3291, 0.1613, 0.5514], ["Si", 0.5003, 0.5011, 0.5433], ["Si", 0.6617, 0.8297, 0.554], ["Si", 0.4996, 0.0022, 0.5529], ["Si", 0.6639, 0.3378, 0.5528], ["Si", 0.8378, 0.6659, 0.5535], ["Si", 0.8291, 0.1687, 0.5541], ["C", 0.1657, 0.667, 0.5389], ["C", 0.3331, 0.9991, 0.5388], ["C", 0.1631, 0.1653, 0.54], ["C", 0.3303, 0.4986, 0.5397], ["C", 0.4984, 0.8328, 0.54], ["C", 0.4953, 0.3314, 0.5385], ["C", 0.6699, 0.6673, 0.5398], ["C", 0.8295, 0.9991, 0.5412], ["C", 0.665, 0.1697, 0.54], ["C", 0.8333, 0.5001, 0.5397], ["C", 0.9994, 0.834, 0.5397], ["C", 0.9985, 0.3324, 0.54], ["Si", 0.1666, 0.6674, 0.5013], ["Si", 0.333, 0.9992, 0.5013], ["Si", 0.1649, 0.1657, 0.5018], ["Si", 0.3317, 0.4993, 0.5006], ["Si", 0.4998, 0.8341, 0.5019], ["Si", 0.4992, 0.3319, 0.5003], ["Si", 0.6687, 0.6679, 0.5008], ["Si", 0.8324, 0.0002, 0.5024], ["Si", 0.667, 0.1674, 0.502], ["Si", 0.8339, 0.4999, 0.5017], ["Si", 0.0001, 0.8334, 0.5017], ["Si", 0.999, 0.3323, 0.5019], ["C", 0.1667, 0.5, 0.4887], ["C", 0.3333, 0.8333, 0.4887], ["C", 0.1667, 1.0, 0.4887], ["C", 0.3333, 0.3333, 0.4887], ["C", 0.5, 0.6667, 0.4887], ["C", 0.5, 0.1667, 0.4887], ["C", 0.6667, 0.5, 0.4887], ["C", 0.8333, 0.8333, 0.4887], ["C", 0.6667, 1.0, 0.4887], ["C", 0.8333, 0.3333, 0.4887], ["C", 0.0, 0.6667, 0.4887], ["C", 0.0, 0.1667, 0.4887], ["Si", 0.1667, 0.5, 0.4506], ["Si", 0.3333, 0.8333, 0.4506], ["Si", 0.1667, 1.0, 0.4506], ["Si", 0.3333, 0.3333, 0.4506], ["Si", 0.5, 0.6667, 0.4506], ["Si", 0.5, 0.1667, 0.4506], ["Si", 0.6667, 0.5, 0.4506], ["Si", 0.8333, 0.8333, 0.4506], ["Si", 0.6667, 1.0, 0.4506], ["Si", 0.8333, 0.3333, 0.4506], ["Si", 0.0, 0.6667, 0.4506], ["Si", 0.0, 0.1667, 0.4506], ["C", 0.1667, 0.6667, 0.4379], ["C", 0.3333, 0.0, 0.4379], ["C", 0.1667, 0.1667, 0.4379], ["C", 0.3333, 0.5, 0.4379], ["C", 0.5, 0.8333, 0.4379], ["C", 0.5, 0.3333, 0.4379], ["C", 0.6667, 0.6667, 0.4379], ["C", 0.8333, 0.0, 0.4379], ["C", 0.6667, 0.1667, 0.4379], ["C", 0.8333, 0.5, 0.4379], ["C", 0.0, 0.8333, 0.4379], ["C", 0.0, 0.3333, 0.4379], ["Si", 0.1667, 0.6667, 0.3998], ["Si", 0.3333, 0.0, 0.3998], ["Si", 0.1667, 0.1667, 0.3998], ["Si", 0.3333, 0.5, 0.3998], ["Si", 0.5, 0.8333, 0.3998], ["Si", 0.5, 0.3333, 0.3998], ["Si", 0.6667, 0.6667, 0.3998], ["Si", 0.8333, 0.0, 0.3998], ["Si", 0.6667, 0.1667, 0.3998], ["Si", 0.8333, 0.5, 0.3998], ["Si", 0.0, 0.8333, 0.3998], ["Si", 0.0, 0.3333, 0.3998], ["C", 1.0, 0.5, 0.3873], ["C", 0.1667, 0.8333, 0.3873], ["C", 0.0, 0.0, 0.3873], ["C", 0.1667, 0.3333, 0.3873], ["C", 0.3333, 0.6667, 0.3873], ["C", 0.3333, 0.1667, 0.3873], ["C", 0.5, 0.5, 0.3873], ["C", 0.6667, 0.8333, 0.3873], ["C", 0.5, 1.0, 0.3873], ["C", 0.6667, 0.3333, 0.3873], ["C", 0.8333, 0.6667, 0.3873], ["C", 0.8333, 0.1667, 0.3873], ["Si", 1.0, 0.5, 0.3491], ["Si", 0.1667, 0.8333, 0.3491], ["Si", 0.0, 0.0, 0.3491], ["Si", 0.1667, 0.3333, 0.3491], ["Si", 0.3333, 0.6667, 0.3491], ["Si", 0.3333, 0.1667, 0.3491], ["Si", 0.5, 0.5, 0.3491], ["Si", 0.6667, 0.8333, 0.3491], ["Si", 0.5, 1.0, 0.3491], ["Si", 0.6667, 0.3333, 0.3491], ["Si", 0.8333, 0.6667, 0.3491], ["Si", 0.8333, 0.1667, 0.3491], ["C", 0.1667, 0.6667, 0.3364], ["C", 0.3333, 0.0, 0.3364], ["C", 0.1667, 0.1667, 0.3364], ["C", 0.3333, 0.5, 0.3364], ["C", 0.5, 0.8333, 0.3364], ["C", 0.5, 0.3333, 0.3364], ["C", 0.6667, 0.6667, 0.3364], ["C", 0.8333, 0.0, 0.3364], ["C", 0.6667, 0.1667, 0.3364], ["C", 0.8333, 0.5, 0.3364], ["C", 0.0, 0.8333, 0.3364], ["C", 0.0, 0.3333, 0.3364], ["H", 0.1667, 0.6667, 0.3149], ["H", 0.3333, 0.0, 0.3149], ["H", 0.1667, 0.1667, 0.3149], ["H", 0.3333, 0.5, 0.3149], ["H", 0.5, 0.8333, 0.3149], ["H", 0.5, 0.3333, 0.3149], ["H", 0.6667, 0.6667, 0.3149], ["H", 0.8333, 0.0, 0.3149], ["H", 0.6667, 0.1667, 0.3149], ["H", 0.8333, 0.5, 0.3149], ["H", 0.0, 0.8333, 0.3149], ["H", 0.0, 0.3333, 0.3149], ["Si", 0.9976, 0.4984, 0.9984], ["Si", 0.169, 0.831, 0.9992], ["Si", 0.0024, 1.0, 0.9991], ["Si", 0.1635, 0.3317, 0.0017], ["Si", 0.3288, 0.6602, 0.9989], ["Si", 0.3374, 0.1646, 0.9993], ["Si", 0.4954, 0.4947, 0.9986], ["Si", 0.6679, 0.8357, 0.9961], ["Si", 0.5008, 0.9988, 0.0088], ["Si", 0.6668, 0.3335, 0.0003], ["Si", 0.8295, 0.6633, 0.9979], ["Si", 0.8369, 0.1665, 0.0006], ["C", 0.1665, 0.6646, 0.0122], ["C", 0.333, 0.998, 0.0132], ["C", 0.1695, 0.1657, 0.0124], ["C", 0.3322, 0.4987, 0.0129], ["C", 0.4985, 0.8297, 0.0115], ["C", 0.5003, 0.3313, 0.0128], ["C", 0.6636, 0.6668, 0.0109], ["C", 0.8335, 0.9983, 0.012], ["C", 0.6688, 0.1664, 0.0131], ["C", 0.8326, 0.4989, 0.0127], ["C", 0.0012, 0.8321, 0.0114], ["C", 0.9984, 0.3331, 0.0133], ["Si", 0.1655, 0.6652, 0.0501], ["Si", 0.332, 0.9995, 0.0516], ["Si", 0.1673, 0.1668, 0.0504], ["Si", 0.333, 0.4997, 0.0505], ["Si", 0.4996, 0.8314, 0.051], ["Si", 0.5, 0.3341, 0.0504], ["Si", 0.6666, 0.6669, 0.0494], ["Si", 0.8335, 0.9988, 0.0501], ["Si", 0.6679, 0.1677, 0.0517], ["Si", 0.8333, 0.5005, 0.0502], ["Si", 0.9994, 0.8322, 0.0498], ["Si", 0.9998, 0.3335, 0.0508], ["C", 0.1667, 0.5, 0.0633], ["C", 0.3333, 0.8333, 0.0633], ["C", 0.1667, 1.0, 0.0633], ["C", 0.3333, 0.3333, 0.0633], ["C", 0.5, 0.6667, 0.0633], ["C", 0.5, 0.1667, 0.0633], ["C", 0.6667, 0.5, 0.0633], ["C", 0.8333, 0.8333, 0.0633], ["C", 0.6667, 1.0, 0.0633], ["C", 0.8333, 0.3333, 0.0633], ["C", 0.0, 0.6667, 0.0633], ["C", 0.0, 0.1667, 0.0633], ["Si", 0.1667, 0.5, 0.1014], ["Si", 0.3333, 0.8333, 0.1014], ["Si", 0.1667, 1.0, 0.1014], ["Si", 0.3333, 0.3333, 0.1014], ["Si", 0.5, 0.6667, 0.1014], ["Si", 0.5, 0.1667, 0.1014], ["Si", 0.6667, 0.5, 0.1014], ["Si", 0.8333, 0.8333, 0.1014], ["Si", 0.6667, 1.0, 0.1014], ["Si", 0.8333, 0.3333, 0.1014], ["Si", 0.0, 0.6667, 0.1014], ["Si", 0.0, 0.1667, 0.1014], ["C", 0.1667, 0.6667, 0.1141], ["C", 0.3333, 0.0, 0.1141], ["C", 0.1667, 0.1667, 0.1141], ["C", 0.3333, 0.5, 0.1141], ["C", 0.5, 0.8333, 0.1141], ["C", 0.5, 0.3333, 0.1141], ["C", 0.6667, 0.6667, 0.1141], ["C", 0.8333, 0.0, 0.1141], ["C", 0.6667, 0.1667, 0.1141], ["C", 0.8333, 0.5, 0.1141], ["C", 0.0, 0.8333, 0.1141], ["C", 0.0, 0.3333, 0.1141], ["Si", 0.1667, 0.6667, 0.1522], ["Si", 0.3333, 0.0, 0.1522], ["Si", 0.1667, 0.1667, 0.1522], ["Si", 0.3333, 0.5, 0.1522], ["Si", 0.5, 0.8333, 0.1522], ["Si", 0.5, 0.3333, 0.1522], ["Si", 0.6667, 0.6667, 0.1522], ["Si", 0.8333, 0.0, 0.1522], ["Si", 0.6667, 0.1667, 0.1522], ["Si", 0.8333, 0.5, 0.1522], ["Si", 0.0, 0.8333, 0.1522], ["Si", 0.0, 0.3333, 0.1522], ["C", 1.0, 0.5, 0.1647], ["C", 0.1667, 0.8333, 0.1647], ["C", 0.0, 0.0, 0.1647], ["C", 0.1667, 0.3333, 0.1647], ["C", 0.3333, 0.6667, 0.1647], ["C", 0.3333, 0.1667, 0.1647], ["C", 0.5, 0.5, 0.1647], ["C", 0.6667, 0.8333, 0.1647], ["C", 0.5, 1.0, 0.1647], ["C", 0.6667, 0.3333, 0.1647], ["C", 0.8333, 0.6667, 0.1647], ["C", 0.8333, 0.1667, 0.1647], ["Si", 1.0, 0.5, 0.2029], ["Si", 0.1667, 0.8333, 0.2029], ["Si", 0.0, 0.0, 0.2029], ["Si", 0.1667, 0.3333, 0.2029], ["Si", 0.3333, 0.6667, 0.2029], ["Si", 0.3333, 0.1667, 0.2029], ["Si", 0.5, 0.5, 0.2029], ["Si", 0.6667, 0.8333, 0.2029], ["Si", 0.5, 1.0, 0.2029], ["Si", 0.6667, 0.3333, 0.2029], ["Si", 0.8333, 0.6667, 0.2029], ["Si", 0.8333, 0.1667, 0.2029], ["C", 0.1667, 0.6667, 0.2156], ["C", 0.3333, 0.0, 0.2156], ["C", 0.1667, 0.1667, 0.2156], ["C", 0.3333, 0.5, 0.2156], ["C", 0.5, 0.8333, 0.2156], ["C", 0.5, 0.3333, 0.2156], ["C", 0.6667, 0.6667, 0.2156], ["C", 0.8333, 0.0, 0.2156], ["C", 0.6667, 0.1667, 0.2156], ["C", 0.8333, 0.5, 0.2156], ["C", 0.0, 0.8333, 0.2156], ["C", 0.0, 0.3333, 0.2156], ["H", 0.1667, 0.6667, 0.2371], ["H", 0.3333, 0.0, 0.2371], ["H", 0.1667, 0.1667, 0.2371], ["H", 0.3333, 0.5, 0.2371], ["H", 0.5, 0.8333, 0.2371], ["H", 0.5, 0.3333, 0.2371], ["H", 0.6667, 0.6667, 0.2371], ["H", 0.8333, 0.0, 0.2371], ["H", 0.6667, 0.1667, 0.2371], ["H", 0.8333, 0.5, 0.2371], ["H", 0.0, 0.8333, 0.2371], ["H", 0.0, 0.3333, 0.2371], ["O", 0.648, 0.8027, 0.586], ["Sr", 0.5338, 0.7927, 0.7872], ["O", 0.3573, 0.6111, 0.7528], ["O", 0.1664, 0.34, 0.5866], ["O", 0.6363, 0.6188, 0.8012], ["N", 0.996, 0.3959, 0.9113], ["Sr", 0.2824, 0.7807, 0.737], ["Sc", 0.857, 0.0245, 0.9446], ["N", 0.1582, 0.4404, 0.6997], ["Sc", 0.2249, 0.6072, 0.6709], ["N", 0.1741, 0.7655, 0.6884], ["N", 0.8252, 0.652, 0.9638], ["Sc", 0.7685, 0.2681, 0.8832], ["O", 0.0474, 0.2836, 0.7702], ["N", 0.9989, 0.4987, 0.9639], ["N", 0.8448, 0.338, 0.7326], ["O", 0.0323, 0.9669, 0.7567], ["Sc", 0.1619, 0.4805, 0.9418], ["O", 0.8153, 0.4503, 0.6837], ["Sc", 0.7528, 0.0737, 0.8292], ["Sr", 0.2851, 0.3301, 0.6707], ["O", 0.5187, 0.8386, 0.7001], ["Sr", 0.6741, 0.0531, 0.7319], ["Sc", 0.8177, 0.316, 0.9402], ["O", 0.6591, 0.5035, 0.7499], ["Sc", 0.7785, 0.7997, 0.8285], ["Sr", 0.6829, 0.3712, 0.8256], ["O", 0.5165, 0.1664, 0.7357], ["Sr", 0.0595, 0.3406, 0.8243], ["O", 0.0, 0.7023, 0.9064], ["N", 0.0659, 0.8413, 0.6386], ["Sc", 0.2542, 0.9544, 0.6676], ["O", 0.6103, 0.5097, 0.6359], ["O", 0.3346, 0.6575, 0.9657], ["O", 0.3172, 0.6486, 0.5846], ["O", 0.8046, 0.1328, 0.6882], ["O", 0.1728, 0.7623, 0.8571], ["O", 0.9617, 0.0519, 0.908], ["O", 0.8276, 0.1791, 0.5867], ["O", 0.3417, 0.1506, 0.9668], ["Sr", 0.9593, 0.9438, 0.7104], ["Sr", 0.7686, 0.7624, 0.6236], ["Sc", 0.7927, 0.584, 0.8904], ["O", 0.8363, 0.1717, 0.9676], ["Sr", 0.7044, 0.9095, 0.8879], ["O", 0.4291, 0.7405, 0.9122], ["Sr", 0.179, 0.0172, 0.7957], ["N", 0.615, 0.8612, 0.8377], ["Sc", 0.5151, 0.1179, 0.778], ["O", 0.8949, 0.191, 0.8619], ["O", 0.2092, 0.1763, 0.6323], ["O", 0.4586, 0.0053, 0.6523], ["O", 0.1712, 0.4603, 0.8643], ["O", 0.852, 0.6703, 0.5862], ["Sc", 0.6817, 0.3772, 0.7236], ["Sc", 0.1692, 0.5037, 0.6102], ["O", 0.738, 0.8802, 0.7499], ["O", 0.3307, 0.1582, 0.5839], ["Sc", 0.8854, 0.3333, 0.7725], ["Sc", 0.0185, 0.6764, 0.6087], ["O", 0.1687, 0.8368, 0.5848], ["Sc", 0.2014, 0.4155, 0.742], ["O", 0.3286, 0.333, 0.7476], ["Sr", 0.4161, 0.5638, 0.8808], ["O", 0.6282, 0.1585, 0.8518], ["N", 0.4766, 0.475, 0.9643], ["O", 0.8105, 0.7117, 0.6839], ["N", 0.72, 0.3961, 0.9127], ["Sc", 0.512, 0.6605, 0.9415], ["Sr", 0.8647, 0.6922, 0.7723], ["Sr", 0.6446, 0.1968, 0.6149], ["O", 0.2181, 0.0841, 0.6941], ["Sr", 0.0513, 0.9137, 0.8813], ["N", 0.3628, 0.9127, 0.7837], ["N", 0.2642, 0.3875, 0.9161], ["O", 0.8103, 0.7622, 0.8669], ["Sr", 0.4181, 0.3861, 0.6061], ["N", 0.7225, 0.1291, 0.7864], ["O", 0.0038, 0.0131, 0.9665], ["Sc", 0.9268, 0.3475, 0.6965], ["O", 0.014, 0.5123, 0.5849], ["O", 0.6418, 0.3531, 0.5843], ["Sr", 0.9532, 0.1337, 0.62], ["O", 0.7126, 0.1134, 0.9165], ["N", 0.4569, 0.2535, 0.7968], ["Sc", 0.3655, 0.2115, 0.7221], ["N", 0.0631, 0.5621, 0.6409], ["Sc", 0.067, 0.278, 0.8924], ["Sc", 0.0719, 0.5722, 0.8823], ["Sr", 0.4758, 0.8252, 0.6151], ["O", 0.3194, 0.5484, 0.6398], ["O", 0.6274, 0.6149, 0.9134], ["Sr", 0.4125, 0.9229, 0.8397], ["O", 0.6667, 0.3222, 0.9676], ["Sc", 0.2926, 0.2897, 0.9479], ["N", 0.6583, 0.8528, 0.9616], ["O", 0.1568, 0.3324, 0.9686], ["Sr", 0.4647, 0.9356, 0.9426], ["O", 0.7101, 0.9497, 0.6392], ["N", 0.9382, 0.4934, 0.7997], ["Sc", 0.1705, 0.0109, 0.6085], ["N", 0.8811, 0.4992, 0.8616], ["O", 0.5001, 0.0047, 0.5853], ["N", 0.911, 0.0225, 0.8133], ["O", 0.965, 0.7896, 0.8153], ["N", 0.508, 0.3818, 0.6984], ["Sc", 0.0093, 0.6466, 0.8298], ["Sc", 0.6547, 0.4816, 0.944], ["Sc", 0.0068, 0.6844, 0.9471], ["O", 0.0019, 0.9982, 0.5867], ["Sc", 0.9834, 0.6705, 0.6691], ["O", 0.1869, 0.8349, 0.9663], ["Sc", 0.6668, 0.5046, 0.6724], ["Sc", 0.6196, 0.9804, 0.671], ["Sr", 0.5648, 0.6563, 0.722], ["Sc", 0.9068, 0.0507, 0.7741], ["Sc", 0.4969, 0.4322, 0.7777]]}, "definitions": "The barrier for holes is the channel's valence edge less the insulator's, and that for electrons is the insulator's conduction edge less the channel's. By our own rule, the glass's valence edge passes over one filled level for every 20 anions, which in oxides usually puts it 0.2 to 0.7 eV under the highest, and with nitrogen can put it further. Its conduction edge passes over up to as many empty levels that are spread over fewer than ten atoms.", "run_times": ["r²SCAN and HSE06 on the channel's crystal (8 atoms): 8 s on 16 vCPUs (Intel Xeon).", "melt, quench and vibrations of the glass with PET-MAD, 6 runs (107 atoms): 1,844 to 2,069 s each on 4 vCPUs (AMD EPYC).", "r²SCAN relaxation of the glass in the DFT code, 6 runs (107 atoms): 149 to 769 s each on 16 vCPUs (AMD EPYC, Intel Xeon).", "levels of the glass in the DFT code, once with HSE06 and twice with dielectric-dependent PBE0, 6 runs (107 atoms): 296 to 974 s each on 16 vCPUs (AMD EPYC, Intel Xeon).", "melt and quench of the insulator on the channel with PET-MAD, 10 runs (285 atoms): 711 to 4,258 s each on 16 vCPUs (AMD EPYC, Intel Xeon).", "r²SCAN relaxation of the stack in the DFT code, 10 runs (381 atoms): 263 to 419 s each on 16 vCPUs (AMD EPYC)."]}